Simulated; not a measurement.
{"formula": "HfPt12In3", "space_group": "P4/mmm", "property": "optical response and colour of a metal", "method": {"name": "r²SCAN", "program": "dft", "known_error": "In our tests on 21 metals, its reflectance near 633 nm missed the measured one by 4 percentage points in the median, but by 19 to 28 in copper, TiN and AuAl₂, and in an earlier test by 38 in VN."}, "notes": ["The spectrum is that of independent particles, without local fields or spin–orbit coupling. The free electrons' damping isn't calculated, but taken as 0.1 eV. The transitions between bands are smeared by 0.1 eV, and their lifetimes, which would smooth peaks and dips, are left out.", "A reflectance is a flat surface's at normal incidence, and the colour is that of its mirror reflection in daylight. They and ε are means over polarisations. The film is free-standing and has that mean ε, and the sunlight is AM1.5G. The sphere is far smaller than the wavelength, and a value for a range is a mean over photon energy.", "The lowest plasmon is taken as the first energy at which ε₁ rises through zero with an ε₂ under 2, or under 5 if that zero is sharp. The strongest peak of energy loss can lie far higher. Over 8 eV ε₁ often grazes zero, so the plasmon can be many eV wide, and another zero could have counted. Its energy hasn't been tested against measurement."], "values": {"unscreened_plasma_energy_of_free_electrons_eV": 3.56, "least_unscreened_plasma_energy_over_polarisations_eV": 3.08, "polarisation_of_plasmon_and_onset": "across c", "lowest_plasmon_eV": 23.05, "interband_onset_eV": null, "reflectance_percent": {"450 nm": 59, "550 nm": 66, "633 nm": 61, "650 nm": 61}, "permittivity_at_633_nm": {"ε1": 7.7, "ε2": 38}, "interband_ε2": {"0.5 eV": 47, "0.75 eV": 37, "1 eV": 29, "1.25 eV": 24, "1.5 eV": 29, "2 eV": 38, "3 eV": 17, "5 eV": 7.9}, "colour_CIELAB": {"L*": 84, "a*": -6, "b*": 4, "C*": 7}, "sunlight_absorbed_by_an_opaque_piece_percent": 40, "daylight_through_a_10_nm_film_percent": 11, "width_of_hyperbolic_range_eV": 0.0, "absorption_of_a_small_sphere_in_water_um2_per_um3": {"400 to 700 nm": 11, "700 to 1350 nm": 3.5}, "mean_interband_ε2_from_800_to_2500_nm": 32}, "structure": {"cell": {"a": 4.013, "c": 16.038}, "sites": [["Hf", "1a", 0, 0, 0], ["Pt", "1c", 0.5, 0.5, 0], ["Pt", "1d", 0.5, 0.5, 0.5], ["Pt", "2h", 0.5, 0.5, 0.2489], ["Pt", "4i", 0, 0.5, 0.1223], ["Pt", "4i", 0, 0.5, 0.3751], ["In", "1b", 0, 0, 0.5], ["In", "2g", 0, 0, 0.2515]], "relaxed_in": "r²SCAN", "starting_structure": "a calculated one from the Alexandria database"}, "ground_state": {"method": "r²SCAN", "program": "dft", "energy_above_hull_meV_per_atom": 0, "magnetic_order": "none"}, "notes_on_the_results": {"notes": ["The free electrons' plasma energy is 3.56 eV (3.8 across c and 3.1 along c). The plasmon is given for light polarised across c, where the crystal conducts best. That polarisation's ε₁ first rises through zero at 0.78 eV, but with an ε₂ of 33 that is too damped to count as a plasmon. The lowest zero that is sharp, or has little loss, is the plasmon at 23.05 eV.", "Up to 8 eV, the mean ε₂ of the transitions between bands has a local peak of 39 at 2.1 eV. For light polarised across c, the ε₂ of the transitions between bands is already over 1 at 0.3 eV, the lowest energy that is looked at, so no onset is given. A clear window, in which it stays under 1 just above the plasmon, is looked for only where the plasmon lies under 5 eV.", "The absorption of a small sphere of it in water has no strong, clear peak between 0.5 and 5 eV, but rises to 63 μm² per μm³ by 5 eV. The sphere's plasmon needs ε₁ near −3.5 and a small ε₂.", "From 6.96 eV to 7.16 eV, ε₁ is negative for one polarisation and positive for another, and that is the widest of several such stretches. But to count as hyperbolic it has to be larger in size than ε₂ in both, and no such range is 0.05 eV wide. Within that stretch it comes nearest at 7.06 eV, where ε is −0.20 + 5.6i across c and 0.20 + 5.5i along c."]}, "run_times": {"this_property": ["r²SCAN single point with independent-particle optics (16 atoms, 256 k-points, 128-point k-mesh for the optics, 287 bands, k·p interpolation between the k-points): 2.9 min on 4 vCPUs (AMD EPYC)."]}}